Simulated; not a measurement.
{"formula": "LaRu2Ge2", "space_group": "I4/mmm", "property": "Raman spectrum", "method": {"name": "harmonic modes at Γ, from force constants by perturbation theory in r²SCAN", "program": "The DFT code, with our own scripts for the modes and their symmetries", "known_error": "In our tests on 8 metals, half of 23 measured Raman lines were met within 2.1%, but three were 13 to 15% off."}, "notes": ["Only a few kinds of bond are examined in naming a mode's motion, so it may also stretch others.", "The lines' areas aren't calculated.", "The k-points can move a metal's low modes far: in our tests a denser mesh raised one by half in one metal, and made a large imaginary one real in another."], "caution": "Some of these results are doubtful; see the notes after them.", "values": {"lines_allowed_by_symmetry": 4, "strongest_line_cm-1": null, "strongest_line_percent_of_area": null, "strongest_line_efficiency_1e-9_per_cm_per_sr": null, "total_efficiency_1e-9_per_cm_per_sr": null, "lines": [{"frequency_cm-1": 147, "symmetry": "Eg", "kinetic_energy_and_motion": "Ge 51%, Ru 49%"}, {"frequency_cm-1": 164, "symmetry": "B1g", "kinetic_energy_and_motion": "Ru 100%"}, {"frequency_cm-1": 214, "symmetry": "A1g", "kinetic_energy_and_motion": "Ge 100%"}, {"frequency_cm-1": 284, "symmetry": "Eg", "kinetic_energy_and_motion": "Ru 51%, Ge 49%; stretches Ru–Ge"}], "optical_modes_by_where_symmetry_allows_them": {"Raman": "A1g + B1g + 2Eg", "infrared": "2A2u + 2Eu"}}, "structure": {"cell": {"a": 4.309, "c": 10.135}, "sites": [["La", "2a", 0, 0, 0], ["Ru", "4d", 0, 0.5, 0.25], ["Ge", "4e", 0, 0, 0.3625]], "relaxed_in": "r²SCAN", "starting_structure": "a calculated one from the Materials Project"}, "ground_state": {"method": "r²SCAN", "program": "dft", "energy_above_hull_meV_per_atom": 0, "magnetic_order": "none"}, "notes_on_the_results": {"notes": ["In r²SCAN the crystal has no gap, so any laser would be in resonance.", "A separate calculation of its harmonic spectrum, by frozen waves, found no imaginary mode at its own wavevectors."]}, "run_times": {"this_property": ["r²SCAN DFPT Γ-point phonons with their ground state (5 atoms, 972 k-points): 2.0 min on 16 vCPUs (AMD EPYC)."]}}